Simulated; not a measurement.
{"formula": "Ti2CrPt", "space_group": "P4/mmm", "property": "plasma frequency and Fermi velocity", "method": {"name": "r²SCAN", "program": "The DFT code and BoltzTraP2 26.3.1", "known_error": "In our tests on 28 metals, its plasma frequencies missed the measured ones by 13% in the median and were mostly too high, most of all in the magnets Fe and FeSn, at 1.7 and 2.6 times the measured."}, "notes": ["BoltzTraP2 interpolated the bands from 312 irreducible k-points. The sums over the Fermi surface are at 300 K, without spin–orbit coupling. The plasma frequency is Drude's, unscreened. All electrons are taken to have one mean free path λ, which isn't calculated. Correlations that make electrons heavier are left out.", "These are the figures of the magnetic order that is given, and can change much with that order.", "The remaining notes are on the crystal's structure and ground state.", "r²SCAN puts the magnetic metals Cr, Fe and Co too low in energy beside many of their compounds, so one that has been made can seem unstable, most of all where that element is among its competing phases.", "r²SCAN can give a metal moments that are too large, or that the real one lacks, and can choose the wrong order."], "values": {"plasma_frequency_eV": 4.71, "rms_fermi_velocity_1e5_m_per_s": 4.9, "resistivity_times_mean_free_path_1e-16_ohm_m2": 11.7, "lowest_plasma_frequency_eV": 3.02, "highest_plasma_frequency_eV": 5.36, "resistivity_times_mean_free_path_along_best_axis_1e-16_ohm_m2": 9.38, "resistivity_times_mean_free_path_along_worst_axis_1e-16_ohm_m2": 23.4, "spin_polarisation_of_current_percent": -17}, "structure": {"cell": {"a": 3.102, "c": 6.115}, "sites": [["Ti", "2g", 0, 0, 0.2355], ["Cr", "1c", 0.5, 0.5, 0], ["Pt", "1d", 0.5, 0.5, 0.5]], "relaxed_in": "r²SCAN", "starting_structure": "a calculated one from the Alexandria database"}, "ground_state": {"method": "r²SCAN", "program": "dft", "energy_above_hull_meV_per_atom": 71, "magnetic_order": "ferromagnetic"}, "notes_on_the_results": {"notes": ["The plasma frequency is 5.36 eV in the ab plane and 3.02 along c, with a root mean square of 4.71.", "The resistivity times λ is 9.38 × 10⁻¹⁶ Ω m² in the ab plane and 23.4 along c, with a harmonic mean of 11.7.", "The mean plasma frequency is 3.03 eV for the majority spin and 3.60 eV for the minority spin, which add in squares. In these sums the two spins have 0.13 and 0.39 states per eV and atom, with root-mean-square velocities of 6.39 and 4.30 × 10⁵ m/s. With one relaxation time, the current's spin polarisation is 17%, in favour of the minority spin."]}, "run_times": {"this_property": ["r²SCAN single point with band energies, 3 runs (4 atoms, 3,600 k-points, spin-polarised): from 11 s (bands at 126 k-points) to 14 s (bands at 312 k-points) on 16 vCPUs (AMD EPYC), summing to 37 s.", "BoltzTraP2, band interpolation and Boltzmann transport, 2 runs (4 atoms, 8 bands): 13 s (312 irreducible k-points) and 16 s (126 irreducible k-points) on 4 vCPUs (AMD EPYC).", "Together these used 12 vCPU-minutes."]}}